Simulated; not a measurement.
{"formula": "Sr5CaTe6", "space_group": "C2/m", "property": "relaxed structure and formation energy", "method": {"name": "r²SCAN+rVV10", "program": "dft", "known_error": "On compounds with a large volume per atom in our tests, it missed measured formation enthalpies by 0.06 eV per atom and volumes by 1.7% on average. Its competing phases and elements may have used any of our builds. Put on one zero, their energies agreed within 0.13 meV per atom in nine of ten, but about one magnetic run in fifty ended in another state."}, "notes": ["A learned potential took the relaxation's first steps, and DFT finished it. No distortion of lower symmetry was looked for, except any that an order of spins or orbitals brings, so the crystal may be unstable against one.", "The values with spin–orbit coupling rest on a further run, with no atom moved. All the others leave it out.", "The hull is built from a list of measured and predicted phases of these elements, in the same method. Most of those were relaxed by a learned potential and then loosely by DFT, which in a few left the potential's cell as it was.", "A label such as Sr1 counts that element's sites, in the structure's order.", "The formation energy is relative to fcc Sr (ferromagnetic in r²SCAN+rVV10, unlike the real metal; the moments lower that metal by about 8 meV per Sr atom), fcc Ca and trigonal Te.", "Our list of phases has no other structure of this formula, so none was compared.", "The gap in r²SCAN+rVV10 is typically 20 to 30% too narrow, by our tests.", "With spin–orbit coupling a gap in r²SCAN+rVV10 is usually too narrow, so it needn't be nearer the real one than the gap without."], "structure": {"cell": {"a": 8.102, "b": 14.033, "c": 8.101, "beta": 109.48}, "sites": [["Sr", "2a", 0, 0, 0], ["Sr", "4g", 0, 0.3318, 0], ["Sr", "4h", 0, 0.1662, 0.5], ["Ca", "2d", 0, 0.5, 0.5], ["Te", "4i", 0.2561, 0, 0.7462], ["Te", "8j", 0.2449, 0.3368, 0.7455]], "relaxed_in": "r²SCAN+rVV10", "before_relaxation": {"source": "a calculated one from the Alexandria database", "space_group": "C2/m", "cell": {"a": 8.171, "b": 14.154, "c": 8.17, "beta": 109.47}, "sites": [["Sr", "2a", 0, 0, 0], ["Sr", "4g", 0, 0.332, 0], ["Sr", "4h", 0, 0.1663, 0.5], ["Ca", "2d", 0, 0.5, 0.5], ["Te", "4i", 0.2559, 0, 0.7457], ["Te", "8j", 0.245, 0.3368, 0.7457]]}}, "values": {"formation_energy_eV_per_atom": -2.016, "energy_above_hull_meV_per_atom": 6, "cohesive_energy_eV_per_atom": 4.26, "band_gap_eV": 2.05, "gap_is_direct": false, "least_direct_gap_eV": 2.65, "density_g_per_cm3": 4.76, "volume_Å3_per_atom": 36.18, "magnetic_order": "none", "formation_energy_with_spin_orbit_eV_per_atom": -2.007, "band_gap_with_spin_orbit_eV": 1.77, "least_direct_gap_with_spin_orbit_eV": 2.46, "dimensions_of_bonding": 3, "is_polar": false, "nearest_neighbours_Å": {"Ca–Te": 3.24, "Sr–Te": 3.3}, "neighbours": {"Sr1": "6 Te (4 at 3.31 and 2 at 3.37 Å) [SrTe₆ octahedron]", "Sr2": "6 Te (2 at 3.30, 2 at 3.32 and 2 at 3.36 Å) [SrTe₆ octahedron]", "Sr3": "6 Te (4 at 3.31 and 2 at 3.32 Å) [SrTe₆ octahedron]", "Ca": "6 Te at 3.24 Å [CaTe₆ octahedron]", "Te1": "1 Ca at 3.24 Å and 5 Sr (2 at 3.31, 2 at 3.32 and 1 at 3.37 Å)", "Te2": "1 Ca at 3.24 Å and 5 Sr at 3.30 to 3.36 Å"}, "lowest_mixture_of_other_formulas": [{"formula": "SrTe", "space_group": "Fm-3m", "share_of_atoms": 0.833, "formation_energy_eV_per_atom": -2.04, "structure_is_from": "the Materials Project"}, {"formula": "CaTe", "space_group": "Fm-3m", "share_of_atoms": 0.167, "formation_energy_eV_per_atom": -1.927, "structure_is_from": "the Materials Project"}], "energy_above_that_mixture_meV_per_atom": 6}, "notes_on_the_results": {"notes": ["Through their 6 Te, Sr1 and Sr2 each share edges with 10 Sr and 2 Ca, and corners with 4 Sr (Sr–Te–Sr 178°) and 2 Ca. Through its 6 Te, Sr3 shares edges with 9 Sr and 3 Ca, and corners with 6 Sr (Sr–Te–Sr 178°). Through its 6 Te, Ca shares edges with 12 Sr, and corners with 6 Sr.", "The relaxed crystal is itself among the listed phases, one from Alexandria.", "No moments survive from a start with parallel spins.", "The band gap is indirect, from Γ to the zone-boundary point k = (0, 1, 0). The least direct gap lies at a point near k = (0, 0.8, 0). Here k is in the reciprocal axes of the conventional cell."]}, "run_times": {"relaxation_and_ground_state": ["The learned potential PET-MAD, first guess at the structure, which DFT may not use (12 atoms): 14 s on 4 vCPUs (AMD EPYC).", "r²SCAN+rVV10 single point, 2 runs (12 atoms): 13 s (20 k-points) and 24 s (3×3×3 k-mesh, spin-polarised) on 4 vCPUs (AMD EPYC).", "r²SCAN+rVV10 relaxation, 2 runs (12 atoms): 9 s (3×3×3 k-mesh, 5 steps) and 11 s (96 k-points, 2 steps) on 16 vCPUs (AMD EPYC).", "r²SCAN+rVV10 single point with band energies, 2 runs (12 atoms, 3×3×3 k-mesh): 15 s (bands at 72 k-points) and 16 s (bands at 75 k-points) on 16 vCPUs (AMD EPYC).", "r²SCAN+rVV10+SOC single point with band energies, 2 runs (12 atoms, 20 k-points): 16 s (bands at 12 k-points) and 22 s (with a search for the band edges over many further k-points) on 16 vCPUs (AMD EPYC).", "Together these used 27 vCPU-minutes."]}}